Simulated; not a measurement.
{"formula": "Y2ScCBi", "space_group": "P4/mmm", "property": "Bader charges", "method": {"name": "r²SCAN, with Bader's analysis of the density", "program": "our DFT code", "known_error": "In our tests on over 100 crystals, our DFT code's and VASP's mean charges of an element differed by 0.01 e in the median, and by about 0.3 e at most, in perchlorates, where our DFT code's match a calculation with all the electrons."}, "notes": ["A Bader charge is not an oxidation state: in a salt it's usually smaller, and in an alloy it also counts how the atoms share the space.", "Our own script averages the atoms' charges, and gives any maximum of the density on a bond between two like atoms of a non-metal or metalloid to those atoms.", "Electrons between the atoms, as in an electride, count as an atom's unless the density has a maximum there.", "The values leave out spin–orbit coupling."], "caution": "The crystal's structure or ground state is in some doubt; see the notes after the results.", "values": {"mean_charges_e": {"Y": 1.53, "Sc": 1.43, "C": -2.43, "Bi": -2.06}, "mean_basin_volumes_Å3": {"Y": 16.9, "Sc": 13.3, "C": 19.6, "Bi": 44.5}}, "structure": {"cell": {"a": 4.928, "c": 4.577}, "sites": [["Y", "2e", 0, 0.5, 0.5], ["Sc", "1a", 0, 0, 0], ["C", "1b", 0, 0, 0.5], ["Bi", "1c", 0.5, 0.5, 0]], "relaxed_in": "r²SCAN", "starting_structure": "a calculated one from the Alexandria database"}, "ground_state": {"method": "r²SCAN", "program": "our DFT code", "energy_above_hull_meV_per_atom": 71, "magnetic_order": "antiferromagnetic", "kind_of_order_is_decided_in_this_method": false}, "notes_on_the_results": {"notes": ["The remaining notes are on the crystal's structure and ground state.", "The magnetic order is undecided, since the lowest states are too close to rank with confidence. Only some starts reach its moments, and DFT often gives such a metal moments that the real one lacks, so this one's may not be real."]}, "run_times": {"this_property": ["Our DFT code, r²SCAN single point with Bader charges (10 atoms, 384 k-points, spin-polarised): 17 s on 16 vCPUs (AMD EPYC)."]}}